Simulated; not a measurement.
{"defect": "interstitial H", "place": "3.3 Å into the amorphous Al₂SiO₅ from interface 2, the N face, (000-1), of GaN under Al₂SiO₅", "stack": "Al₂SiO₅ on GaN(0001)", "series": ["interstitial H in a stack of Al₂SiO₅ on GaN(0001), by its depth at interface 2, the N face, (000-1), of GaN under Al₂SiO₅"], "model": "The clean cell has 275 atoms and is 11.5 × 11.5 Å in the plane. It repeats 13 Å of GaN and 11 Å of amorphous Al₂SiO₅, with no vacuum. The cell is a periodic stack of 13 Å of GaN(0001), at its own r²SCAN lattice in the plane, and 11 Å of amorphous Al₂SiO₅, of about 2.8 g/cm³. The channel's two faces have 14 Ga–O, 7 N–Al, 5 N–Si, 3 N–H and 1 Ga–H bonds. The film has just enough oxygen to close every shell. The learned potentials NEP89 and PET-MAD melted the film and cooled it over about 110 ps, with restraints that kept the faces' chosen bonds, the layers and a small dipole, and kept it from crystallising. It was chosen from several such quenches for a clean gap and a weak field in the channel, in r²SCAN. r²SCAN made and undid 12 defects in it, to let it settle, and relaxed its atoms and its period. A real interface has many local structures, and this is only one model.", "method": "Plane-wave PAW DFT in our DFT code, with waves that fade out about a cutoff of 510 eV and end at 561, the one k-point (¼, ¼, ¼) and 0.01 eV of Gaussian smearing. The meta-GGA r²SCAN and the screened hybrid HSE06 each relaxed all the atoms, at a fixed lattice. The learned potential PET-MAD, which knows no charge, relaxed 70 starts near this site and proposed 26 forms. Rough neutral single points, and then the relaxed states' orbitals, suggested which charges could be stable with the Fermi level between about -0.9 and 4.8 eV on HSE06's scale below. No charge past ±4 was tried, nor past ±2 in a cell that differs from the clean one only by an O atom or an added H. r²SCAN relaxed the likeliest forms, and some that were built by rule, with the charge +1, 0 or −1. In each charge that it held, it also relaxed any new form among the lowest two that another learned potential found from those forms and 32 or more distortions. That search had two rounds, whose starts and forms are counted together, repeats included. The second had more and other distortions, and handed up to twice as many forms to r²SCAN. HSE06 relaxed the lowest of them and further starts, with the charge +1, 0 or −1. Each charge's lowest state was then solved again, in every functional, with a free spin and a search for lower electronic states. A charge counts only if it stays at the defect. Its periodic images are removed by this study's own solution of Komsa and Pasquarello's model, with a Gaussian charge and a fitted dipole between layers of calculated permittivity, lined up at the far atoms. As a check, HSE06 relaxed each state again in a cell of twice the area, without that search. A layer's band edges are calculated apart, in the same functional on a k-mesh, and lined up by the potential at its inner atoms. They are the bulk material's, and lack a thin layer's confinement, though a monolayer's are those of the lone sheet. A crystal's have r²SCAN's shift from spin–orbit coupling, which nothing else has, and a glass's lie in the tails of its bands. No energy has vibrations or temperature.", "known_errors": "Against 10 measured levels of dangling bonds at Si and SiC under SiO₂, HSE06 was 0.58 eV off on average (28% of the gap). That failed our check, as it did no better between like cases than predicting no change. On Si its +1/0 levels were on average 0.31 eV too low (28%), and its 0/−1 levels 0.13 eV too high (12%). On SiC those of a C adatom over a second-layer C, which may not be the measured centre, were 2.01 eV too high (62%). On the hollow site, which was tried afterwards, its +1/0 level was 0.43 eV too low (13%), and its 0/−1 level 0.92 eV too high (28%). Against 46 measured levels of main-group defects in bulk crystals, placed in the middle of such stacks' channels, HSE06 gave a value for 43, and was 0.13 eV off on average (7% of the gap). That missed our marks, but beat predicting no change between like cases. Against 24 measured levels of transition metals placed likewise, HSE06 was 0.18 eV off on average (13% of the gap). That passed our check. Against 9 measured levels in insulators, which are less surely assigned, HSE06 gave a value for 7, and was 0.54 eV off on average (8% of the insulator's calculated gap), mostly too low. That missed our marks, but beat predicting no change between like cases. Against 36 measured valence offsets at insulators, HSE06 was 0.73 eV off on average (36% of their size), mostly too low. That missed our marks, but beat predicting no change between like cases. HSE06's isotropic hyperfine couplings were a median of 22% from 9 measured ones. That missed our marks, but beat predicting no change between like cases. A 4×4 k-mesh moved r²SCAN's formation energies of seven defects by up to 0.03 eV (about 1%) in a stack on Si that is 12 Å wide, and a Si vacancy's by 0.18 eV (about 5%) in one of 11 Å. The search for forms had one round unless the method says two, and it can miss a lower one, above all in a glass. After one round, a harder search put some charge over 0.1 eV lower in r²SCAN in 18 of 70 random defects, by 0.55 eV on average (19% of those formation energies) and up to 1.3. After two, a third round did so in 8 of 50 others, by 0.47 eV on average (23% of those formation energies) and up to 1.0. A state with fewer than two unpaired electrons had our DFT code's light search for lower electronic states, and its standard one lowered none of 180 such states. In 139 defects, VASP's r²SCAN levels on the same structures differed by 0.02 eV on average (0.8% of the first layer's HSE06 gap).", "notes": ["A cell of twice the area moves HSE06's energy of charge −1 by -0.18 eV, so the values aren't converged to better than that.", "In a cell of twice the area, charge −1 relaxed to other bonds, which is part of its change there.", "The defect may have further levels in its own layer's wider gap, since a charge whose orbital lies in the bands of GaN can't be kept on it here.", "At a level outside the gap of GaN, one of the two charges would in time give its carrier to those bands. It stays at the defect here, since this thin cell's gap is wider or its own atoms hold it."], "conventions": "Edges, levels and orbitals count from each functional's own valence edge of GaN, where that layer comes nearest to the defect. A formation energy has the Fermi level there, and exchanges atoms with H₂ molecules. Atoms keep their numbers in the clean stack. The near atoms' places count from the defect's centre, with z across the layers. Each is at its periodic image nearest that, so a bond may cross the cell's edge. An IAO charge is an atom's charge in our DFT code's intrinsic atomic orbitals. A distortion includes any shift of whole layers against each other, which so small a cell can exaggerate.", "band_edges_eV": {"HSE06": {"GaN": {"valence": 0.0, "conduction": 3.21}, "amorphous Al₂SiO₅": {"valence": -0.9, "conduction": 4.82}}, "HISS": {"GaN": {"valence": 0.0, "conduction": 4.06}, "amorphous Al₂SiO₅": {"valence": -1.15, "conduction": 5.61}}, "TASK": {"GaN": {"valence": 0.0, "conduction": 3.11}, "amorphous Al₂SiO₅": {"valence": -0.72, "conduction": 5.8}}, "r²SCAN": {"GaN": {"valence": 0.0, "conduction": 2.36}, "amorphous Al₂SiO₅": {"valence": -0.66, "conduction": 3.96}}, "G₀W₀ from HSE06, in the bulk crystal, on HSE06's scale, with no like correction to the defect's levels": {"known_error": "G₀W₀'s edges aren't shown to be better than the hybrids'. It has no vertex terms or vibrations, its gap of Si is 1.41 eV, or 26% over the 1.12 measured at room temperature, and a start from r²SCAN made seven crystals' gaps 6 to 15% narrower.", "GaN": {"valence": -0.8, "conduction": 3.11}}}, "lowest held charges as the Fermi level rises through the gap of GaN": {"HSE06": ["+1", "−1"], "HISS": ["+1", "−1"], "TASK": ["+1", "−1"], "r²SCAN": ["+1", "−1"]}, "charge_transition_levels": [{"charges": "+1/0", "eV": {"HSE06": 5.1, "HISS": 5.63, "TASK": 4.43, "r²SCAN": 4.26}, "against GaN": {"over the conduction edge": ["HSE06", "HISS", "TASK", "r²SCAN"]}, "in_HSE06": {"both_charges_can_be_the_lowest": false, "mass_weighted_distortion_angstrom_root_u": 8.6, "note": "The two charges differ in their bonds, so the distortion and any relaxation energy include that rebonding, which may have a barrier.", "from the edges of GaN, eV": {"over_valence": 5.1, "under_conduction": -1.89}, "from the edges of amorphous Al₂SiO₅, eV": {"over_valence": 6.0, "under_conduction": -0.29}, "eV in a cell of twice the area": 5.1}}, {"charges": "+1/−1", "eV": {"HSE06": 2.97, "HISS": 3.36, "TASK": 2.34, "r²SCAN": 2.3}, "against GaN": {"in the gap": ["HSE06", "HISS", "TASK", "r²SCAN"]}, "in_HSE06": {"both_charges_can_be_the_lowest": true, "mass_weighted_distortion_angstrom_root_u": 18.2, "note": "The two charges differ in their bonds, so the distortion and any relaxation energy include that rebonding, which may have a barrier.", "from the edges of GaN, eV": {"over_valence": 2.97, "under_conduction": 0.24}, "from the edges of amorphous Al₂SiO₅, eV": {"over_valence": 3.87, "under_conduction": 1.85}, "eV in a cell of twice the area": 2.88}}, {"charges": "0/−1", "eV": {"HSE06": 0.83, "HISS": 1.09, "TASK": 0.24, "r²SCAN": 0.35}, "against GaN": {"in the gap": ["HSE06", "HISS", "TASK", "r²SCAN"]}, "in_HSE06": {"both_charges_can_be_the_lowest": false, "mass_weighted_distortion_angstrom_root_u": 16.9, "note": "The two charges differ in their bonds, so the distortion and any relaxation energy include that rebonding, which may have a barrier.", "from the edges of GaN, eV": {"over_valence": 0.83, "under_conduction": 2.38}, "from the edges of amorphous Al₂SiO₅, eV": {"over_valence": 1.73, "under_conduction": 3.98}, "eV in a cell of twice the area": 0.65}}], "U = E(q+1) + E(q−1) − 2E(q), in eV, by q": {"0": {"HSE06": -4.27, "HISS": -4.54, "TASK": -4.19, "r²SCAN": -3.9}}, "charge_states": [{"charge": "+1", "formation_energy_eV": {"HSE06": -2.64, "HISS": -3.2, "r²SCAN": -1.92}, "in_HSE06": {"net_spin_moment_mu_B": 0, "atoms": [{"atom": "H276", "bonds_angstrom": {"O200": 0.979}, "iao_charge": 0.41}, {"atom": "Al184", "bonds_angstrom": {"O191": 1.735, "O207": 1.8, "O188": 1.858, "N10": 1.864}, "bond_angles_degrees": [100.7, 103.5, 105.3, 108.4, 109.8, 128.6], "iao_charge": 1.27, "iao_charge_in_the_clean_stack": 1.26}, {"atom": "O251", "bonds_angstrom": {"Si169": 1.662, "Al230": 1.809}, "bond_angles_degrees": [129.3], "iao_charge": -0.9, "iao_charge_in_the_clean_stack": -0.9}, {"atom": "Al223", "bonds_angstrom": {"O254": 1.685, "O202": 1.759, "O236": 1.797, "O186": 1.859}, "bond_angles_degrees": [88.1, 103.2, 104.8, 109.7, 117.0, 130.1], "iao_charge": 1.4, "iao_charge_in_the_clean_stack": 1.37}, {"atom": "O233", "bonds_angstrom": {"Si205": 1.606, "Al230": 1.741}, "bond_angles_degrees": [151.3], "iao_charge": -0.9, "iao_charge_in_the_clean_stack": -0.86}, {"atom": "O254", "bonds_angstrom": {"Si179": 1.559, "Al223": 1.685}, "bond_angles_degrees": [162.4], "iao_charge": -0.93, "iao_charge_in_the_clean_stack": -0.88}, {"atom": "Al271", "bonds_angstrom": {"O214": 1.694, "O248": 1.814, "O240": 1.913, "O202": 1.918, "O217": 2.123}, "iao_charge": 1.37, "iao_charge_in_the_clean_stack": 1.37}], "new_bonds_angstrom": {"O200–H276": 0.98, "O217–Al271": 2.12}, "broken_bonds_angstrom": {"Al184–O251": 2.44, "Al223–O233": 2.62, "O254–Al271": 3.43}, "largest_move_of_a_host_atom_angstrom": {"within 5 Å": 0.62, "beyond": 0.84}, "included_correction_for_periodic_images_eV": 0.1, "near_atoms_angstrom": {"H276": [-1.68, 1.26, 0.42], "O226": [0.25, 1.08, -1.88], "O239": [0.75, -1.01, 2.14], "O200": [-2.1, 1.26, -0.46], "O224": [-1.54, 0.42, 1.94], "Si262": [-0.06, 0.31, 2.56], "O180": [2.6, -0.06, 0.76], "O227": [-2.04, -1.79, -0.04], "Al243": [-2.45, -0.47, -1.14], "O268": [0.8, 1.63, 2.15], "Si173": [0.93, 2.37, -1.3], "O260": [-1.22, -0.97, -2.39], "O218": [2.06, -0.81, -1.89], "O256": [0.47, -2.91, -0.25], "Al246": [0.71, -0.25, -2.9], "Al176": [3.03, 0.31, -0.82], "Si169": [-1.06, -3.01, 0.28], "O207": [-0.71, -3.28, 1.9], "Si179": [-2.65, 2.66, -1.36], "O251": [-1.64, -4.52, -0.08], "O254": [-4.17, 2.81, -1.06], "O236": [5.29, 1.23, -0.05], "Al184": [-1.42, -4.88, 2.32], "O188": [-0.65, 5.37, 1.61], "Si205": [-4.15, 3.77, 2.1], "O191": [-3.12, -4.72, 2.0], "O240": [3.88, 3.11, -3.6], "Al230": [-3.31, -5.18, 0.09], "O202": [4.8, 3.76, -1.4], "O233": [-4.06, 4.73, 0.82], "Al223": [-5.64, 2.93, -0.25], "O186": [-5.57, 3.05, 1.61], "N10": [-1.44, -5.09, 4.18], "Al271": [5.15, 4.46, -3.15], "O214": [-4.97, 4.14, -4.1], "O217": [3.87, 5.19, -4.67], "O248": [5.75, -5.32, -2.51]}}, "change of HSE06's formation energy in a cell of twice the area, eV": 0.0, "higher_forms_without_the_electronic_search": {"r²SCAN": [{"eV_higher": 0.04, "net_spin_moment_mu_B": 0, "new_bonds_angstrom": {"O200–H276": 0.98}}, {"eV_higher": 0.27, "net_spin_moment_mu_B": 0, "new_bonds_angstrom": {"O180–H276": 0.97, "O204–Si269": 2.02}}, {"eV_higher": 0.34, "net_spin_moment_mu_B": 0, "new_bonds_angstrom": {"O180–H276": 1.34, "O204–H276": 1.08}}, {"eV_higher": 0.52, "net_spin_moment_mu_B": 0, "new_bonds_angstrom": {"O180–H276": 1.37, "O239–H276": 1.07}, "broken_bonds_angstrom": {"O239–Si269": 2.63}}, {"eV_higher": 0.79, "net_spin_moment_mu_B": 0, "new_bonds_angstrom": {"O268–H276": 1.06}}]}}, {"charge": "0", "formation_energy_eV": {"HSE06": 2.47, "HISS": 2.43, "r²SCAN": 2.34}, "in_HSE06": {"net_spin_moment_mu_B": 1, "atoms": [{"atom": "H276", "bonds_angstrom": {}, "iao_charge": 0.04}], "largest_move_of_a_host_atom_angstrom": {"within 5 Å": 0.13, "beyond": 0.07}, "hirshfeld_spins": {"H276": 0.68}, "hyperfine_couplings_MHz": [{"atom": "H276", "isotope": "H-1", "isotropic": 1438.6, "principal_values": [1436.0, 1438.5, 1441.3]}, {"atom": "O226", "isotope": "O-17", "isotropic": -22.6, "principal_values": [-35.8, -16.1, -16.0]}, {"atom": "O224", "isotope": "O-17", "isotropic": -14.2, "principal_values": [-21.6, -10.6, -10.5]}, {"atom": "O239", "isotope": "O-17", "isotropic": -9.1, "principal_values": [-16.6, -5.4, -5.3]}], "localised_orbitals": [{"eV": -0.42, "spin": "up", "filling": 1.0, "share_on_the_near_atoms": 0.42, "largest_shares": {"H276": 0.26, "O226": 0.05}}, {"eV": 4.94, "spin": "down", "filling": 0.0, "share_on_the_near_atoms": 0.6, "largest_shares": {"H276": 0.4}}], "included_correction_for_periodic_images_eV": 0.0, "near_atoms_angstrom": {"H276": [0.0, 0.0, 0.0], "O226": [0.24, 1.22, -2.04], "O239": [0.86, -0.97, 2.19], "O224": [-1.55, 0.28, 2.03], "Si262": [-0.06, 0.31, 2.56], "O180": [2.62, -0.05, 0.73], "O227": [-2.12, -1.71, -0.04], "Al243": [-2.5, -0.28, -1.09], "O260": [-1.23, -0.88, -2.36], "O268": [0.76, 1.65, 2.16], "O218": [2.01, -0.8, -1.91], "O200": [-2.47, 1.44, -0.52], "O256": [0.37, -2.9, -0.13], "Si173": [0.96, 2.44, -1.39], "Al246": [0.66, -0.24, -2.91], "Al176": [2.97, 0.33, -0.87], "Si169": [-1.18, -2.91, 0.37]}}, "change of HSE06's formation energy in a cell of twice the area, eV": 0.0}, {"charge": "−1", "formation_energy_eV": {"HSE06": 3.3, "HISS": 3.52, "r²SCAN": 2.69}, "in_HSE06": {"net_spin_moment_mu_B": 0, "atoms": [{"atom": "H276", "bonds_angstrom": {"Al243": 1.624, "Al181": 1.633}, "bond_angles_degrees": [131.9], "iao_charge": -0.28}, {"atom": "N12", "bonds_angstrom": {"Ga30": 1.824, "Ga27": 1.842, "Ga26": 1.853}, "bond_angles_degrees": [115.4, 116.0, 116.8], "iao_charge": -0.93, "iao_charge_in_the_clean_stack": -0.92}, {"atom": "Al181", "bonds_angstrom": {"H276": 1.633, "O224": 1.701, "O242": 1.738, "O200": 1.748}, "bond_angles_degrees": [92.7, 92.7, 114.4, 115.0, 117.4, 120.8], "iao_charge": 1.3, "iao_charge_in_the_clean_stack": 1.29}, {"atom": "O213", "bonds_angstrom": {"Si205": 1.662, "Al253": 1.84, "Al184": 2.09}, "bond_angles_degrees": [90.5, 100.8, 142.1], "iao_charge": -0.89, "iao_charge_in_the_clean_stack": -0.93}, {"atom": "O200", "bonds_angstrom": {"Si179": 1.625, "Al181": 1.748}, "bond_angles_degrees": [148.7], "iao_charge": -0.92, "iao_charge_in_the_clean_stack": -0.91}, {"atom": "Al243", "bonds_angstrom": {"H276": 1.624, "O260": 1.715, "O227": 1.75, "O245": 1.754}, "bond_angles_degrees": [88.7, 98.7, 104.4, 106.3, 115.2, 135.4], "iao_charge": 1.31, "iao_charge_in_the_clean_stack": 1.41}, {"atom": "O239", "bonds_angstrom": {"Si262": 1.6, "Al231": 1.79}, "bond_angles_degrees": [152.4], "iao_charge": -0.92, "iao_charge_in_the_clean_stack": -0.89}, {"atom": "Si269", "bonds_angstrom": {"O180": 1.592, "O273": 1.627, "O210": 1.631, "N4": 1.814}, "bond_angles_degrees": [99.1, 99.6, 100.0, 103.4, 113.5, 141.1], "iao_charge": 1.71, "iao_charge_in_the_clean_stack": 1.7}], "new_bonds_angstrom": {"Al181–O200": 1.75, "Al181–H276": 1.63, "Al184–O213": 2.09, "O191–Si205": 1.81, "Al206–O249": 2.03, "O213–Al253": 1.84, "Al243–H276": 1.62}, "broken_bonds_angstrom": {"N12–Al181": 3.39, "Al181–O213": 3.38, "O200–Al243": 3.54, "O239–Si269": 2.88, "Al246–O260": 2.84, "O250–Al253": 3.08}, "largest_move_of_a_host_atom_angstrom": {"within 5 Å": 1.4, "beyond": 0.59}, "included_correction_for_periodic_images_eV": 0.03, "near_atoms_angstrom": {"H276": [-2.18, 0.0, -0.06], "O226": [0.2, 1.04, -1.96], "O239": [0.38, -1.11, 1.99], "Si262": [-0.03, 0.35, 2.5], "O224": [-1.44, 0.93, 2.04], "Si173": [0.77, 2.34, -1.26], "O180": [2.66, -0.07, 0.89], "O268": [1.05, 1.52, 2.15], "O218": [2.06, -0.81, -1.82], "Al176": [2.92, 0.32, -0.72], "Al246": [0.91, -0.16, -2.96], "O256": [0.31, -3.11, -0.18], "O260": [-1.69, -1.15, -2.42], "Al243": [-2.8, -1.06, -1.12], "Al181": [-2.86, 0.9, 1.11], "O227": [-2.32, -2.36, -0.05], "Si169": [-1.17, -3.32, 0.43], "Al231": [0.94, -2.79, 2.27], "O200": [-3.07, 2.27, 0.04], "Si269": [3.21, -0.63, 2.28], "O210": [2.88, -2.21, 2.09], "Al253": [-1.24, 4.04, 0.52], "Si179": [-2.99, 2.89, -1.46], "O245": [-4.3, -0.22, -1.48], "O242": [-4.32, 0.38, 1.9], "N4": [2.94, -0.46, 4.07], "O213": [-2.5, 4.18, 1.85], "O273": [4.79, -0.28, 2.22], "Ga30": [-1.48, 1.48, 4.89], "N12": [-3.2, 1.01, 4.49], "Al184": [-1.47, -5.32, 2.22], "Ga26": [-3.66, -0.73, 4.89], "Si205": [-4.14, 4.28, 2.11], "Ga27": [-4.49, 2.29, 4.78]}}, "change of HSE06's formation energy in a cell of twice the area, eV": -0.18, "higher_forms_without_the_electronic_search": {"r²SCAN": [{"eV_higher": 0.46, "net_spin_moment_mu_B": 0, "new_bonds_angstrom": {"Al181–O200": 1.84, "O200–Al223": 1.98, "Al243–H276": 1.57}, "broken_bonds_angstrom": {"N12–Al181": 3.15, "O200–Al243": 3.24, "O239–Si269": 2.61}}, {"eV_higher": 0.51, "net_spin_moment_mu_B": 0, "new_bonds_angstrom": {"Si169–H276": 1.45, "O251–Al253": 1.88}, "broken_bonds_angstrom": {"Si169–O251": 3.27}}, {"eV_higher": 0.76, "net_spin_moment_mu_B": 0, "new_bonds_angstrom": {"O200–Al223": 1.82, "Al243–H276": 1.54}, "broken_bonds_angstrom": {"O200–Al243": 3.17}}, {"eV_higher": 0.84, "net_spin_moment_mu_B": 0, "new_bonds_angstrom": {"Si269–H276": 1.42}, "broken_bonds_angstrom": {"N4–Si269": 3.01, "O239–Si269": 2.51}}, {"eV_higher": 0.96, "net_spin_moment_mu_B": 0, "new_bonds_angstrom": {"Si262–H276": 1.47}, "broken_bonds_angstrom": {"N14–Si262": 2.89}}, {"eV_higher": 1.03, "net_spin_moment_mu_B": 0, "new_bonds_angstrom": {"Si173–H276": 1.57, "Al176–H276": 1.91}}, {"eV_higher": 2.0, "net_spin_moment_mu_B": 0, "new_bonds_angstrom": {"Si221–H276": 1.43}, "broken_bonds_angstrom": {"N5–Si221": 2.72}}]}}], "agreement_of_the_functionals": {"formation_energies_of_one_sign": "3 of 3"}, "run_times": ["r²SCAN relaxation in our DFT code, 29 runs (275 to 276 atoms): 105 to 1,038 s each on 16 vCPUs (AMD EPYC, AMD EPYC 9755, Intel Xeon, Intel Xeon 6975P-C, Intel Xeon Platinum 8488C).", "search of the defect's forms with the learned potential PET-MAD, 2 runs (276 atoms): 518 to 668 s each on 16 vCPUs (AMD EPYC).", "r²SCAN single point with a search for lower states in our DFT code, 5 runs (275 to 276 atoms): 134 to 475 s each on 16 vCPUs (AMD EPYC, Intel Xeon).", "r²SCAN rough single points on the proposed forms in our DFT code, 5 runs (276 atoms): 39 to 333 s each on 16 vCPUs (AMD EPYC, Intel Xeon).", "relaxations with a learned potential, and not DFT, 6 runs (276 atoms): 9 to 20 s each on one shared H100.", "HSE06 relaxation in our DFT code, 3 runs (275 to 276 atoms): 418 to 554 s each on 16 vCPUs (AMD EPYC, Intel Xeon).", "HSE06 single point with a search for lower states in our DFT code (275 atoms): 43 s on one H200.", "HSE06 relaxation in our DFT code (276 atoms): 431 s on 32 vCPUs (AMD EPYC).", "HSE06 single point with a search for lower states in our DFT code, 3 runs (276 atoms): 39 to 44 s each on one H100.", "HISS single point with a search for lower states in our DFT code, 4 runs (275 to 276 atoms): 54 to 75 s each on one H100.", "TASK single point with a search for lower states in our DFT code, 3 runs (276 atoms): 13 to 16 s each on one H100.", "TASK single point with a search for lower states in our DFT code (275 atoms): 131 s on 16 vCPUs (AMD EPYC).", "r²SCAN relaxation in our DFT code (275 atoms): 15 s on one H100.", "HSE06 relaxation in our DFT code (550 atoms): 34 s on one H200.", "HSE06 relaxation in our DFT code, 3 runs (551 atoms): 50 to 84 s each on one H100."]}